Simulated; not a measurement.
{"formula": "Zn2GeSiN4", "space_group": "I-4", "property": "self-trapping of a carrier as a small polaron", "of": {"carrier": "electron"}, "method": {"name": "r²SCAN supercell at one k-point, searched from several distortions in PBEsol, with the carrier's self-interaction avoided by taking its energy from an orbital of the distorted, neutral cell and its forces from a run with a twentieth of it", "program": "VASP 6.6.1, with our DFT code for the permittivities", "known_error": "In 34 cases in oxides and halides, of which only three were free holes, it agreed with measurement on whether a carrier traps itself."}, "notes": ["A starting distortion around a single atom was calculated for Zn and Ge, and for no other element.", "Only a few of the crystal's bonds and sites were distorted, so a trap elsewhere isn't ruled out.", "The remaining notes are on the crystal's structure and ground state.", "The gap in r²SCAN is typically 20 to 30% too narrow, by our tests."], "caution": "Some of these results are doubtful; see the notes after them.", "values": {"trapping_energy_eV": 0.0}, "structure": {"cell": {"a": 4.496, "c": 8.515}, "sites": [["Zn", "2a", 0, 0, 0], ["Zn", "2c", 0, 0.5, 0.25], ["Ge", "2b", 0, 0, 0.5], ["Si", "2d", 0, 0.5, 0.75], ["N", "8g", 0.2059, 0.2607, 0.6299]], "relaxed_in": "r²SCAN", "starting_structure": "a calculated one from the Open Quantum Materials Database"}, "ground_state": {"method": "r²SCAN", "program": "our DFT code", "energy_above_hull_meV_per_atom": 9, "magnetic_order": "none"}, "notes_on_the_results": {"notes": ["The supercell has 80 atoms, and its images lie 9.6 Å apart. In that cell, at one mean-value k-point, away from Γ, VASP relaxed four starting distortions with PBEsol, in which none bound the electron, and then the likeliest of them with r²SCAN. In r²SCAN, at that k-point, the undistorted cell's lowest empty orbital is 65% on N, 22% on Zn and 10% on Ge, counting only what lies within spheres about the atoms, which would miss much of it if it is s-like.", "No self-trapped electron was found. From the likeliest starting structure it spread too far to count as localised in both functionals, even when the forces that it exerts on the atoms were artificially increased. So the trapping energy is given as 0. A large polaron, wider than the cell, isn't ruled out.", "Another form of this crystal is 4 meV per atom lower, so this one may be unstable to a distortion that this supercell can't hold."]}, "run_times": {"this_property": ["Our DFT code, r²SCAN single point (8 atoms, 5×5×5 k-mesh): 5 s on 4 vCPUs (AMD EPYC).", "Our DFT code, r²SCAN DFPT Γ-point phonons, permittivity and Born charges with their ground state (8 atoms, 5×5×5 k-mesh, further k-points of its own for the field's response): 21 s on 16 vCPUs (Intel Xeon).", "pydefect, finite-size charge corrections: 4 s on 4 vCPUs (AMD EPYC)."]}}